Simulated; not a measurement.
{"formula": "LiCuPuSe3", "space_group": "Cmcm", "property": "altermagnetism and spin splitting", "method": {"name": "r²SCAN", "program": "dft", "known_error": "Its classing of a given order agreed with a second analysis for all 137 antiferromagnets in our tests, so it is as sure as the calculated order and structure."}, "notes": ["The values leave out spin–orbit coupling.", "The remaining notes are on the crystal's structure and ground state.", "A partly filled 5f shell has several states in r²SCAN, and a calculation can end in one that is up to 0.1 eV per atom above the lowest, with another gap and another ranking of the magnetic orders.", "The moments on plutonium are the spins alone, without the orbital moment, which opposes the spin and is usually as large or larger. The real moments on plutonium, and their order, may be quite different, or they may vanish. With five 5f electrons plutonium's real moment is about 1 μB at most, and with six it is zero, so a larger spin here doesn't mean a larger real moment.", "r²SCAN puts the filled 5f levels of plutonium too high and the empty ones too low, so the real gap may be much wider than r²SCAN's.", "r²SCAN can choose the wrong magnetic order, or give one to a crystal that really has none."], "caution": "The crystal's structure or ground state is in some doubt; see the notes after the results.", "structure": {"cell": {"a": 4.007, "b": 12.897, "c": 10.666}, "sites": [["Li", "4c", 0, 0.2243, 0.25], ["Cu", "4c", 0, 0.5221, 0.25], ["Pu", "4a", 0, 0, 0], ["Se", "4c", 0, 0.912, 0.25], ["Se", "8f", 0, 0.3597, 0.5765]], "relaxed_in": "r²SCAN", "starting_structure": "a calculated one from the Open Quantum Materials Database"}, "values": {"is_altermagnet": false, "largest_spin_moment_within_a_sphere_μB": 4.33, "best_other_order_less_best_altermagnet_meV_per_magnetic_atom": -30}, "ground_state": {"method": "r²SCAN", "program": "dft", "energy_above_hull_meV_per_atom": 22, "magnetic_order": "antiferromagnetic"}, "notes_on_the_results": {"notes": ["In the calculated order, spins are parallel out to 6.67 Å, and opposed in all of the Pu–Pu pairs at 6.75 Å and in none at 8.01 Å. The real crystal's pattern can be another.", "It isn't an altermagnet, since a translation takes one spin's atoms to the other's, which makes the two spins' bands the same at every k-point. Of the orders that were searched, the best altermagnet lies 30 meV per Pu higher. That compares the best order of each sort on the structure and k-points of the search's rougher runs, and so leaves out what each gains by relaxing.", "The remaining notes are on the crystal's structure and ground state.", "The ground state's band edges weren't searched for again with spin–orbit coupling, so its gap with that may be too wide."]}}